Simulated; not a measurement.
{"formula": "YTaO4", "space_group": "P2/c", "property": "point defect", "of": {"defect": "Ta on Y's site"}, "method": {"name": "HSE06 supercell at one k-point, with the atoms held where r²SCAN left them after a search in PBEsol, and corrected for its size", "program": "VASP 6.6.1, with our DFT code for the band gap and the permittivities, and pydefect 0.10.1 for the correction", "known_error": "This sort of defect wasn't checked systematically, but donors' levels deeper than 0.1 eV were 0.3 eV from measured ones on average, and anion vacancies' 0.5 eV."}, "notes": ["Charges from +2 to −4 were calculated, in a supercell of 72 atoms whose images lie 9.5 Å apart. There, at one mean-value k-point, away from Γ, VASP relaxed 30 defect structures with PBEsol, and then, with r²SCAN, the best at each charge that the defect held. A relaxation stops, often at its first step in the second functional, once it is predicted to gain under 4 meV more in the first or 8 meV in the second, and that gain is counted. One that runs out of steps may have up to 50 meV left. The size correction (after Kumagai and Oba) uses a static permittivity of 13 to 21 by axis.", "Each charge's spin was chosen in PBEsol, at a k-point that splits degenerate levels, so a higher one may be the true one. Places off the site weren't searched at a charge of +2, and so small an ion may lie lower at one. Only the nearest neighbours are listed, so longer bonds may be left out.", "The remaining notes are on the crystal's structure and ground state.", "In a wide-gap oxide of Ti, V, Nb, Ta, Mo or W, the gap in r²SCAN is typically 0 to 15% below the measured edge of absorption, by our tests."], "caution": "Some of these results are doubtful; see the notes after them.", "values": {"host_band_gap_eV": 5.67, "stable_charges": [2, 1, 0, -1, -2, -3], "transition_levels": [{"charges": "+2/+1", "above_valence_band_eV": 3.91, "below_conduction_band_eV": 1.76}, {"charges": "+1/0", "above_valence_band_eV": 4.81, "below_conduction_band_eV": 0.86}, {"charges": "0/-1", "above_valence_band_eV": 4.93, "below_conduction_band_eV": 0.74}, {"charges": "-1/-2", "above_valence_band_eV": 5.22, "below_conduction_band_eV": 0.45}, {"charges": "-2/-3", "above_valence_band_eV": 5.61, "below_conduction_band_eV": 0.06}]}, "structure": {"cell": {"a": 5.115, "b": 5.459, "c": 5.305, "beta": 96.46}, "sites": [["Y", "2e", 0, 0.234, 0.25], ["Ta", "2f", 0.5, 0.6947, 0.25], ["O", "4g", 0.2512, 0.0841, 0.5994], ["O", "4g", 0.2683, 0.4367, 0.9925]], "relaxed_in": "r²SCAN", "starting_structure": "a measured one from the Crystallography Open Database"}, "ground_state": {"method": "r²SCAN", "program": "our DFT code", "energy_above_hull_meV_per_atom": 0, "magnetic_order": "none"}, "notes_on_the_results": {"notes": ["VASP then ran HSE06 on seven of the defect's structures and on the perfect cell, with the atoms held. Those are the states that were stable in r²SCAN or might become so, and the hybrid hasn't tested any other charge. The valence-band top is the perfect cell's highest level, moved by r²SCAN's step from its k-point to the true top, and the gap of 5.7 eV is HSE06's by our DFT code. These values leave out spin–orbit coupling, which narrows the ground state's gap by 0.03 eV.", "As the Fermi level rises through the gap, the defect's charge goes from +2 to +1, then 0, then −1, then −2, then −3. (+2/+1) lies 3.91 eV above the valence-band top and 1.76 eV below the conduction-band bottom. (+1/0) lies 4.81 eV above the valence-band top and 0.86 eV below the conduction-band bottom. (0/−1) lies 4.93 eV above the valence-band top and 0.74 eV below the conduction-band bottom. (−1/−2) lies 5.22 eV above the valence-band top and 0.45 eV below the conduction-band bottom. (−2/−3) lies 5.61 eV above the valence-band top and 0.06 eV below the conduction-band bottom.", "Counting from the valence-band top, the study from r²SCAN's energies, in the same gap, has (+2/+1) at 4.01 eV; (+1/0) at 4.80 eV; (0/−1) at 4.94 eV; (−1/−2) at 5.09 eV; (−2/−3) at 5.53 eV.", "At a charge of +2, it has 8 O at 2.03 to 2.44 Å, where Y had 8 O at 2.29 to 2.52 Å. At a charge of +1, with one unpaired electron and 89% of the atoms' spin on one Ta, it has 8 O at 2.10 to 2.45 Å, where Y had 8 O at 2.29 to 2.52 Å. At a charge of 0, with two unpaired electrons and 76% of the atoms' spin on one Ta, it has 7 O at 2.11 to 2.42 Å, where Y had 8 O at 2.29 to 2.52 Å (of which 1 O is now 3.12 Å away). At a charge of −1, with one unpaired electron and 81% of the atoms' spin on one Ta, it has 6 O at 1.99 to 2.24 Å, where Y had 8 O at 2.29 to 2.52 Å (of which 2 O are now 3.12 to 3.63 Å away), and lies 0.3 Å off the site, and one O atom has moved 1.1 Å away from the defect's site. At a charge of −2, it has 6 O at 1.96 to 2.37 Å, where Y had 8 O at 2.29 to 2.52 Å (of which 2 O are now 3.09 to 3.62 Å away), and lies 0.3 Å off the site, and one O atom has moved 1.3 Å away from the defect's site.", "At a charge of −3, HSE06 leaves a force of 0.9 eV/Å, net of any in the perfect cell, on an atom, so that state might gain up to some tenths of an eV by relaxing.", "Where Ta has a partly filled d or f shell, its levels are less sure, since its structures and spins are r²SCAN's, and a hybrid too can misplace such a shell. That near the conduction-band bottom, and at so high a charge, (−2/−3) may not lie in the gap at all, given the error of the correction for the cell's size.", "The charge 0 is stable by only 0.06 eV, which is within this method's error, so it may not be stable at all. In the study in r²SCAN, the last electron at a charge of −2 and −3 is bound hardly more deeply, if at all, than one that traps itself in the perfect crystal, which gains 0.49 eV with its self-interaction avoided. So it may belong or pass to the host, and those charges may not be stable. In such a compound of Ta, HSE06's gap may be too wide as well as too narrow, and the levels' depths err with it."]}, "run_times": {"this_property": ["Our DFT code, r²SCAN single point (12 atoms, 72 k-points): 7 s on 4 vCPUs (AMD EPYC).", "Our DFT code, HSE06 single point with band energies (12 atoms, 40 k-points, bands at 4 k-points): 84 s on 16 vCPUs (Intel Xeon).", "Our DFT code, r²SCAN single point with band energies (12 atoms, 126 k-points, bands at 4 k-points): 8 s on 4 vCPUs (AMD EPYC).", "Our DFT code, r²SCAN DFPT Γ-point phonons, permittivity and Born charges with their ground state (12 atoms, 72 k-points, further k-points of its own for the field's response): 16 s on 16 vCPUs (AMD EPYC).", "pydefect, finite-size charge corrections, 35 runs: 2 to 4 s each on 4 vCPUs, summing to 91 s.", "Its runs, timed or not, include those on the perfect crystal, and the semilocal search for the defect's structures."]}}